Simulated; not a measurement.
{"formula": "Bi2S3", "space_group": "R-3m", "property": "refractive index and optical absorption", "method": {"name": "r²SCAN+rVV10 by independent particles, moved to HSE06's gap, without excitons, local fields, phonons or spin–orbit coupling", "program": "dft", "known_error": "In our test on PbTe, whose gap spin–orbit coupling nearly closes, this method falsely made it a solar cell of 28% efficiency."}, "notes": ["Local fields would lower the index and the absorption most for light polarised perpendicular to its layers. In our tests on four layered semiconductors, that index less the one within the layers was 0.2 to 0.6 too high, so a large birefringence may be half the real one, and a small one many times too small or of the wrong sign. If p, d or f levels of Bi form a band edge, spin–orbit coupling mixes them, which can brighten a weak or forbidden transition, though not one that parity forbids.", "The onsets share the error of HSE06's gap. In our tests on 56 compounds of Tl, Pb or Bi, HSE06 without spin–orbit coupling missed the measured gap by 0.5 eV on average, and was usually too wide.", "The remaining notes are on the crystal's structure and ground state.", "The ground state's two gaps alone don't show whether spin–orbit coupling has inverted the bands.", "Without spin–orbit coupling, the gap in r²SCAN+rVV10 of a compound of Pb, Bi or Po can be far wider than the real one, as it is in PbTe and Bi₂Te₃.", "With spin–orbit coupling a gap in r²SCAN+rVV10 is usually too narrow, unless the bands are inverted, so it needn't be nearer the real one than the gap without."], "caution": "Some of these results are doubtful; see the notes after them.", "structure": {"cell": {"a": 4.017, "c": 28.092}, "sites": [["Bi", "6c", 0, 0, 0.3997], ["S", "3a", 0, 0, 0], ["S", "6c", 0, 0, 0.216]], "relaxed_in": "r²SCAN+rVV10", "starting_structure": "a guess, made by putting other elements into another crystal's structure, and relaxing or resizing it with learned potentials"}, "values": {"refractive_index_at_long_wavelengths": 3.52, "electronic_permittivity": 12.4, "refractive_index_at_589_nm": 4.43, "refractive_index_at_589_nm_by_polarisation": {"across c": 4.51, "along c": 4.27}, "birefringence_at_long_wavelengths": 0.227, "birefringence_at_589_nm": 0.243, "abbe_number": null, "onset_of_direct_absorption_at_1_per_μm_eV": 1.8, "onset_above_band_gap_eV": 0.51, "onset_of_direct_absorption_at_10_per_μm_eV": 2.35, "direct_absorption_at_589_nm_per_μm": 3.2, "efficiency_of_an_ideal_solar_cell_0.5_μm_thick_by_direct_absorption_percent": 21.7}, "measured": ["Measured on Bi2S3 (orthorhombic, Pnma): electronic permittivity 10.9."], "ground_state": {"method": "r²SCAN+rVV10", "program": "dft", "energy_above_hull_meV_per_atom": 33, "magnetic_order": "none"}, "notes_on_the_results": {"notes": ["Spin–orbit coupling takes much of HSE06's gap, so this spectrum, which lacks it, may be far from the real one.", "Every transition is moved up by 0.30 eV, which makes the least direct gap 1.28 eV, as in HSE06. That is also its band gap.", "The transition across r²SCAN+rVV10's least direct gap, at Γ, is weak: its Kane energy 2|p|²/m is 0.24 eV, as a mean over polarisations (0.00 across c and 0.71 along c). The first transition at that point whose mean Kane energy is 1 eV or more lies 1.26 eV higher.", "Direct absorption that is under 1 per μm, but can still matter in a thick piece, begins at the least direct gap of 1.28 eV.", "The polarisations' onsets lie close together: their spread, from where one reaches 1 per μm to where all do, is 0.04 eV.", "Up to 8 eV, the mean ε₂, smoothed, has peaks of 34 at 3.6 eV and 3.0 at 6.8 eV.", "Light of 589 nm lies above the direct gap, so the index there is the real part of a complex one, which we haven't tested and which can change fast with the wavelength. The mean index rises by 0.6277 from 656 to 486 nm, for an Abbe number of 5.5, which doesn't count, since the crystal absorbs at or near those wavelengths.", "Sunlight (AM1.5G) offers 36.2 mA/cm² above the band gap of 1.28 eV, of which a film 500 nm thick on a mirror, with no reflection at its front, absorbs 24.1. With only the radiative loss of a perfect absorber with that gap, a film's efficiency would be 21.7%.", "Spin–orbit coupling, which is left out, narrows the least direct gap by 0.67 eV, and may move the onsets by as much. The absorption at 589 nm could then be much stronger. A solar cell's efficiency could be far from this one.", "The remaining notes are on the crystal's structure and ground state.", "The crystal lies 33 meV per atom above another structure of this formula, a measured one (COD 9003474) in space group Pnma."]}, "run_times": {"this_property": ["HSE06 single point with band energies (5 atoms, 121 k-points, bands at 4 k-points): 12 s on 16 vCPUs (AMD EPYC).", "r²SCAN+rVV10 single point with independent-particle optics, 2 runs (5 atoms, 338 k-points): 10 s (1 k-point for the optics, 9 empty bands) and 6.1 min (25 empty bands) on 4 vCPUs (AMD EPYC).", "Together these used 28 vCPU-minutes."]}}